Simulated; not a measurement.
{"formula": "La2NbIr3Ge4", "space_group": "P-4m2", "property": "Mössbauer parameters", "of": {"nucleus": "193Ir"}, "method": {"name": "r²SCAN", "program": "dft", "known_error": "These runs use's own PAW data, which differ from the ground state's."}, "notes": ["Spin–orbit coupling is left out, which can move the gradients at and beside Ir. In our tests it moved some heavy elements' by next to nothing, and Bi's in Bi₂Se₃ by over half."], "values": {"sites": {"Ir1": {"isomer_shift_mm_per_s": -0.29, "quadrupole_splitting_mm_per_s": 2.68, "Vzz_1e21_V_per_m2": 17.4, "asymmetry": 0, "Vzz_axis": "along c"}, "Ir2": {"isomer_shift_mm_per_s": 0.75, "quadrupole_splitting_mm_per_s": -1.71, "Vzz_1e21_V_per_m2": -11.1, "asymmetry": 0.06, "Vzz_axis": "along c (towards a neighbouring Ge)"}}, "mean_isomer_shift_mm_per_s": 0.4}, "structure": {"cell": {"a": 4.251, "c": 10.71}, "sites": [["La", "2g", 0, 0.5, 0.2611], ["Nb", "1a", 0, 0, 0], ["Ir", "1b", 0.5, 0.5, 0], ["Ir", "2g", 0, 0.5, 0.6212], ["Ge", "1c", 0.5, 0.5, 0.5], ["Ge", "1d", 0, 0, 0.5], ["Ge", "2g", 0, 0.5, 0.8552]], "relaxed_in": "r²SCAN", "starting_structure": "a calculated one from the Alexandria database"}, "ground_state": {"method": "r²SCAN", "program": "dft", "energy_above_hull_meV_per_atom": 93, "magnetic_order": "none"}, "notes_on_the_results": {"notes": ["The parameters are for atoms at rest. Velocities are for the γ ray of 73 keV. The splitting has the sign of eQVzz, for the ground level's tabulated quadrupole moment Q of +751 mb (Stone, IAEA, INDC(NDS)-0833, 2021). A site's number counts its element's sites in the structure's order.", "By Löwdin's projections in the DFT code, Ir1's d orbitals hold 8.00 electrons, and dxy + dx²−y² − (dxz + dyz)/2 − dz² is −0.02, with z along the axis of Vzz; Ir2's d orbitals hold 8.12 electrons, and dxy + dx²−y² − (dxz + dyz)/2 − dz² is −0.05, with z along the axis of Vzz. These counts move charge from anions to cations, so they compare only between sites with like neighbours, and to about 0.03 electron. A positive imbalance makes Vzz more positive, but uneven p orbitals, which aren't counted, often outweigh it.", "The isomer shift is against Ir metal, from the density at the nucleus by a straight line that is fitted to the measured shifts of 7 sites. So few sites make the known error itself unsure, and five of them are complex ions, which we calculated in salts of our own choice."]}, "run_times": {"this_property": ["r²SCAN single point with electric field gradients (10 atoms, 1,960 k-points): 3.5 min on 4 vCPUs (Intel Xeon).", "r²SCAN single point with electric field gradients on a coarser k-mesh as a check (10 atoms, 968 k-points): 49 s on 4 vCPUs (Intel Xeon).", "r²SCAN single point (10 atoms, 432 k-points): 39 s on 4 vCPUs (AMD EPYC).", "Together these used 20 vCPU-minutes."]}}